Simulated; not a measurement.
{"formula": "RbIn(PO4)(OH)", "space_group": "P4_32_12", "property": "band gap", "method": {"name": "HSE06, without phonons or spin–orbit coupling, but for the values that name the coupling", "program": "dft", "known_error": "In our tests on crystals other than halides to which it gave 4 to 6 eV, HSE06 missed 14 measured band gaps by 0.4 eV on average, nearly always too narrow, and 28 edges of absorption by as much, either way."}, "values": {"band_gap_eV": 5.42, "gap_type": "indirect, but nearly direct", "valence_top_at": "Z", "conduction_bottom_at": "Γ", "least_direct_gap_eV": 5.43, "least_direct_gap_at": "Γ", "band_gap_with_spin_orbit_eV": 5.42}, "structure": {"cell": {"a": 9.419, "c": 11.254}, "sites": [["Rb", "8b", 0.0169, 0.3148, 0.4561], ["In", "4a", 0.1525, 0.1525, 0], ["In", "4a", 0.5984, 0.5984, 0], ["H", "8b", 0.0513, 0.8815, 0.6544], ["P", "8b", 0.1597, 0.6847, 0.4964], ["O", "8b", 0.0023, 0.3277, 0.0099], ["O", "8b", 0.0118, 0.046, 0.124], ["O", "8b", 0.0372, 0.2795, 0.7182], ["O", "8b", 0.1994, 0.7854, 0.3925], ["O", "8b", 0.225, 0.7486, 0.6109]], "relaxed_in": "r²SCAN", "starting_structure": "a measured one from the Crystallography Open Database"}, "ground_state": {"method": "r²SCAN", "program": "dft", "energy_above_hull_meV_per_atom": 0, "band_gap_eV": 4.28, "magnetic_order": "none"}, "notes_on_the_results": {"notes": ["At their nearest, the two edges' k-points lie 0.28 Å⁻¹ apart.", "Spin–orbit coupling doesn't change the gap in r²SCAN on this structure, and so is taken not to change HSE06's."]}, "run_times": {"this_property": ["HSE06 single point with band energies (72 atoms, 8 k-points, bands at 4 k-points): 2.3 min on 32 vCPUs (Intel Xeon).", "r²SCAN+SOC single point with band energies (72 atoms, 18 k-points, with a search for the band edges over many further k-points): 9.0 min on 16 vCPUs (AMD EPYC).", "Together these used 3.6 vCPU-hours.", "Of these, the runs added for a study of the band edges with spin–orbit coupling (methods run: r²SCAN+SOC) used 2.4 vCPU-hours.", "A calculation may also rest on runs that weren't added for it."]}}